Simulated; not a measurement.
{"material": "amorphous SiZnO₃ on InGaAs₂", "family": "amorphous insulators on silicon, germanium and other cubic channels", "design": {"channel": "InGaAs2", "host": "Si", "guest": "Zn", "share": 0.5, "nitrogen": 0}, "what": "one cell of amorphous SiZnO₃", "formula": "Zn25O75Si25", "method": "Quenched from the melt with the learned potential PET-MAD, which also gave the vibrations, and relaxed with its cell in r²SCAN (our DFT code). The gap with vibrations is from one snapshot, so its difference from the gap at rest is noisy. A gap is at Γ. It passes over one filled level for every 20 anions, and up to as many empty ones that are spread over fewer than ten atoms. The optical permittivity is from r²SCAN in VASP.", "check_against_measurements": {"summary": "This method failed its check, against internal photoemission from one group on 12 channels and photoemission from seven groups on silicon. Between channels, a change in the insulator's conduction edge over the channel's valence edge was 0.68 eV off (root mean square), where 0.5 was allowed and predicting no change gives 0.70. A change of insulator was 0.69 eV off for electrons, against 0.64, and 0.87 for holes, against 0.92. Without silica, both were about twice as far off as predicting no change. Against internal photoemission, the conduction edges of insulators other than silica lay 0.5 eV too low on silicon, on average, and 0.5 eV too high on germanium. Barriers for holes were 0.7 eV too high on average, and Al₂O₃'s and HfO₂'s on silicon 0.9 to 2.3 eV too high. Nine of the alloy channels weren't compared, SiGe among them. The channel's gap, which the barrier for electrons subtracts, is unchecked, as are the density, the permittivity and the bonds.", "properties": {}}, "caveats": ["By our own rule, a cell is partly crystallised if its cations' strongest Bragg peak is over half a perfect crystal's. Glassy ones have 0.15 to 0.4 of it, and some lie between.", "The hybrid's gaps of these glasses can miss those of real films by about 2 eV either way. Silica's is 9.9 eV against a measured 8.9 (Afanas'ev and Stesmans, 2000)."], "quench_ps": 14.4, "partly_crystallised": false, "density_g_cm3": 3.345, "optical_permittivity_zz": 2.568, "gap_ev": {"r2scan": 3.219, "hse06": 4.534, "dielectric_dependent_pbe0": 6.75, "dielectric_dependent_pbe0_with_vibrations": 6.4}, "cations": {"Si": {"anions_around": 4.0, "median_bond_angstrom": 1.622}, "Zn": {"anions_around": 3.72, "median_bond_angstrom": 1.954}}, "largest_force_left_ev_angstrom": 0.055, "structure_from_learned_potential": {"lattice_angstrom": [[12.128, 0.0, 0.0], [0.0, 12.128, 0.0], [0.0, 0.0, 12.128]], "sites_fractional": [["Si", 0.3941, 0.5459, 0.009], ["O", 0.6728, 0.5718, 0.5854], ["O", 0.9579, 0.2221, 0.0367], ["O", 0.5916, 0.0209, 0.8659], ["Si", 0.8972, 0.6409, 0.7037], ["O", 0.8659, 0.2758, 0.4382], ["O", 0.3315, 0.8991, 0.6337], ["Si", 0.6229, 0.2803, 0.0423], ["O", 0.694, 0.1165, 0.2742], ["Zn", 0.7349, 0.9954, 0.185], ["Zn", 0.197, 0.4136, 0.4325], ["O", 0.7144, 0.8468, 0.2366], ["O", 0.5889, 0.5014, 0.7782], ["Si", 0.2164, 0.68, 0.4489], ["O", 0.4124, 0.4614, 0.9052], ["Zn", 0.2325, 0.3241, 0.1965], ["O", 0.3979, 0.1184, 0.8689], ["O", 0.7315, 0.8711, 0.8131], ["O", 0.4453, 0.4085, 0.3094], ["O", 0.0919, 0.8025, 0.1784], ["O", 0.8702, 0.7691, 0.6814], ["Si", 0.4585, 0.676, 0.4678], ["O", 0.7521, 0.2533, 0.0384], ["Zn", 0.1668, 0.9225, 0.0801], ["O", 0.1998, 0.5052, 0.6918], ["Si", 0.6081, 0.9157, 0.7858], ["O", 0.8777, 0.703, 0.3263], ["O", 0.4511, 0.2402, 0.4468], ["Zn", 0.1878, 0.389, 0.7994], ["O", 0.5554, 0.6068, 0.4039], ["Si", 0.184, 0.1574, 0.4075], ["Zn", 0.5688, 0.8411, 0.3113], ["O", 0.0581, 0.3706, 0.5119], ["Si", 0.9793, 0.265, 0.508], ["Si", 0.8423, 0.8856, 0.7403], ["O", 0.5003, 0.9847, 0.2514], ["Zn", 0.47, 0.9048, 0.5688], ["Si", 0.2442, 0.8113, 0.6706], ["O", 0.8661, 0.4192, 0.9639], ["O", 0.4869, 0.7989, 0.1645], ["Si", 0.4022, 0.1429, 0.5258], ["Zn", 0.0764, 0.5098, 0.5986], ["Zn", 0.5806, 0.0733, 0.3718], ["O", 0.2785, 0.2721, 0.7687], ["O", 0.0585, 0.1451, 0.7784], ["Si", 0.4631, 0.3856, 0.1804], ["O", 0.023, 0.3652, 0.7625], ["Si", 0.9731, 0.2416, 0.7561], ["O", 0.4425, 0.6414, 0.5945], ["Zn", 0.5628, 0.6891, 0.0877], ["O", 0.3443, 0.4249, 0.5008], ["O", 0.4255, 0.1561, 0.6549], ["O", 0.268, 0.5667, 0.0404], ["O", 0.1257, 0.8638, 0.712], ["Zn", 0.1103, 0.7385, 0.8268], ["O", 0.0489, 0.0235, 0.0621], ["Zn", 0.8145, 0.1952, 0.32], ["O", 0.2706, 0.7362, 0.7822], ["Si", 0.0395, 0.7418, 0.0714], ["O", 0.4962, 0.8033, 0.4473], ["O", 0.5187, 0.8243, 0.7928], ["O", 0.5853, 0.3308, 0.1595], ["Si", 0.6409, 0.5213, 0.4638], ["O", 0.6134, 0.3867, 0.9555], ["Si", 0.8617, 0.2829, 0.9669], ["O", 0.2069, 0.2731, 0.3446], ["Zn", 0.4115, 0.7335, 0.8412], ["Si", 0.3921, 0.2133, 0.7719], ["O", 0.9442, 0.1364, 0.2333], ["O", 0.0557, 0.162, 0.459], ["O", 0.4651, 0.5069, 0.117], ["O", 0.9486, 0.91, 0.3821], ["O", 0.4538, 0.6596, 0.9722], ["O", 0.6941, 0.9308, 0.4579], ["O", 0.7939, 0.5737, 0.7604], ["O", 0.3407, 0.6589, 0.4031], ["O", 0.3016, 0.9219, 0.1659], ["O", 0.8407, 0.0291, 0.0715], ["O", 0.0545, 0.6098, 0.0653], ["O", 0.5533, 0.1739, 0.0109], ["O", 0.4564, 0.9793, 0.0303], ["Zn", 0.0076, 0.0404, 0.3421], ["Zn", 0.8675, 0.5922, 0.4391], ["O", 0.8666, 0.237, 0.8418], ["Zn", 0.7535, 0.2625, 0.5803], ["Zn", 0.9178, 0.9167, 0.9826], ["Zn", 0.3294, 0.5434, 0.6259], ["O", 0.1047, 0.8063, 0.9713], ["O", 0.9084, 0.7735, 0.0627], ["O", 0.9259, 0.2286, 0.6278], ["Zn", 0.984, 0.482, 0.8674], ["Zn", 0.0181, 0.7815, 0.3208], ["O", 0.2694, 0.1375, 0.5064], ["O", 0.1728, 0.0496, 0.3285], ["O", 0.7384, 0.3792, 0.6738], ["O", 0.5695, 0.409, 0.4869], ["O", 0.2152, 0.7167, 0.578], ["O", 0.6084, 0.9566, 0.6542], ["O", 0.9954, 0.6291, 0.7958], ["O", 0.7506, 0.5017, 0.3958], ["O", 0.4977, 0.2974, 0.7938], ["Si", 0.709, 0.0013, 0.57], ["Si", 0.6977, 0.5005, 0.696], ["O", 0.694, 0.1282, 0.5378], ["O", 0.1444, 0.5679, 0.4421], ["Zn", 0.0711, 0.9994, 0.7563], ["O", 0.3686, 0.3103, 0.1295], ["Si", 0.5257, 0.4111, 0.8529], ["O", 0.8213, 0.9744, 0.6412], ["Si", 0.951, 0.1047, 0.1027], ["Si", 0.1459, 0.5091, 0.0551], ["Zn", 0.805, 0.8538, 0.3773], ["Si", 0.437, 0.9238, 0.1513], ["O", 0.9349, 0.5872, 0.5857], ["O", 0.1227, 0.4495, 0.9389], ["O", 0.7039, 0.6279, 0.0879], ["O", 0.1353, 0.4347, 0.1624], ["O", 0.9368, 0.925, 0.8254], ["Si", 0.4499, 0.3735, 0.4382], ["O", 0.4678, 0.0383, 0.4771], ["Zn", 0.8021, 0.7182, 0.1782], ["O", 0.1672, 0.7848, 0.3822], ["Zn", 0.2306, 0.9022, 0.3054], ["Si", 0.4972, 0.073, 0.9439], ["Zn", 0.7492, 0.5104, 0.0066]]}, "structure_after_r2scan": {"lattice_angstrom": [[12.343, -0.036, 0.191], [-0.036, 12.035, -0.03], [0.191, -0.03, 11.82]], "sites_fractional": [["Si", 0.3952, 0.5595, 0.0125], ["O", 0.677, 0.5689, 0.5796], ["O", 0.9507, 0.2289, 0.0481], ["O", 0.6067, 0.0224, 0.8708], ["Si", 0.8988, 0.638, 0.6971], ["O", 0.8787, 0.2801, 0.4364], ["O", 0.3212, 0.9055, 0.6296], ["Si", 0.6196, 0.2829, 0.0486], ["O", 0.6868, 0.1258, 0.2699], ["Zn", 0.7339, 0.0005, 0.1855], ["Zn", 0.2065, 0.3982, 0.4344], ["O", 0.716, 0.8496, 0.234], ["O", 0.5914, 0.5061, 0.7795], ["Si", 0.2259, 0.6696, 0.4432], ["O", 0.4153, 0.4724, 0.9078], ["Zn", 0.2345, 0.3227, 0.1849], ["O", 0.411, 0.1112, 0.8664], ["O", 0.7223, 0.8584, 0.7949], ["O", 0.4335, 0.4164, 0.3138], ["O", 0.0829, 0.8309, 0.1854], ["O", 0.8733, 0.7652, 0.6667], ["Si", 0.4629, 0.6749, 0.4685], ["O", 0.7459, 0.2551, 0.0434], ["Zn", 0.1683, 0.9384, 0.0703], ["O", 0.1947, 0.5053, 0.6968], ["Si", 0.6103, 0.9245, 0.7766], ["O", 0.8769, 0.6961, 0.3226], ["O", 0.4493, 0.2351, 0.4367], ["Zn", 0.1864, 0.3897, 0.8069], ["O", 0.5606, 0.6075, 0.4002], ["Si", 0.1829, 0.1466, 0.398], ["Zn", 0.5732, 0.8562, 0.3217], ["O", 0.0685, 0.362, 0.5173], ["Si", 0.9862, 0.2601, 0.5078], ["Si", 0.8376, 0.8803, 0.7283], ["O", 0.4888, 0.9922, 0.2542], ["Zn", 0.4684, 0.9053, 0.5839], ["Si", 0.2423, 0.8096, 0.6687], ["O", 0.8613, 0.4194, 0.9636], ["O", 0.4867, 0.8002, 0.1772], ["Si", 0.3948, 0.1411, 0.5243], ["Zn", 0.0802, 0.5082, 0.5948], ["Zn", 0.5612, 0.0955, 0.3603], ["O", 0.2785, 0.2725, 0.8193], ["O", 0.058, 0.1337, 0.7769], ["Si", 0.4609, 0.3975, 0.1816], ["O", 0.0281, 0.3544, 0.7769], ["Si", 0.9755, 0.2324, 0.7616], ["O", 0.4434, 0.6338, 0.5966], ["Zn", 0.5622, 0.6901, 0.0969], ["O", 0.3437, 0.4112, 0.5156], ["O", 0.4021, 0.1735, 0.6545], ["O", 0.2715, 0.5739, 0.0521], ["O", 0.1214, 0.8513, 0.7119], ["Zn", 0.1154, 0.7227, 0.8293], ["O", 0.0464, 0.0298, 0.0517], ["Zn", 0.8064, 0.189, 0.3353], ["O", 0.2743, 0.7359, 0.7815], ["Si", 0.0433, 0.7539, 0.0804], ["O", 0.4999, 0.8038, 0.458], ["O", 0.5065, 0.8475, 0.7684], ["O", 0.5806, 0.3395, 0.1668], ["Si", 0.6399, 0.5174, 0.4576], ["O", 0.6105, 0.388, 0.9572], ["Si", 0.8575, 0.2826, 0.9726], ["O", 0.21, 0.2633, 0.335], ["Zn", 0.4143, 0.7467, 0.8383], ["Si", 0.3886, 0.2176, 0.784], ["O", 0.936, 0.1216, 0.2406], ["O", 0.0582, 0.1542, 0.4575], ["O", 0.4681, 0.5215, 0.1202], ["O", 0.9499, 0.8983, 0.4053], ["O", 0.4527, 0.675, 0.9734], ["O", 0.6946, 0.9256, 0.4516], ["O", 0.7935, 0.5758, 0.7578], ["O", 0.351, 0.6571, 0.3986], ["O", 0.3015, 0.9187, 0.1529], ["O", 0.8403, 0.0311, 0.0666], ["O", 0.065, 0.6236, 0.0982], ["O", 0.5501, 0.1759, 0.0182], ["O", 0.467, 0.972, 0.0285], ["Zn", 0.0045, 0.0257, 0.3441], ["Zn", 0.8629, 0.5783, 0.4329], ["O", 0.867, 0.2273, 0.8475], ["Zn", 0.7666, 0.2646, 0.5808], ["Zn", 0.9144, 0.9154, 0.9787], ["Zn", 0.3255, 0.5436, 0.6317], ["O", 0.1109, 0.8064, 0.9716], ["O", 0.9141, 0.775, 0.0629], ["O", 0.9293, 0.2255, 0.6311], ["Zn", 0.9819, 0.4815, 0.8695], ["Zn", 0.0166, 0.7706, 0.3341], ["O", 0.268, 0.1267, 0.4956], ["O", 0.1671, 0.0388, 0.3176], ["O", 0.7381, 0.3782, 0.6776], ["O", 0.5653, 0.4072, 0.4854], ["O", 0.2215, 0.712, 0.574], ["O", 0.6139, 0.9822, 0.6506], ["O", 0.9923, 0.6268, 0.7911], ["O", 0.7469, 0.4914, 0.3845], ["O", 0.494, 0.3026, 0.7938], ["Si", 0.7149, 0.0058, 0.5581], ["Si", 0.6996, 0.5017, 0.6951], ["O", 0.7178, 0.1326, 0.5165], ["O", 0.1603, 0.5535, 0.4413], ["Zn", 0.0648, 0.987, 0.7528], ["O", 0.3729, 0.3234, 0.121], ["Si", 0.5251, 0.4159, 0.8551], ["O", 0.8219, 0.9728, 0.6304], ["Si", 0.9479, 0.1045, 0.1039], ["Si", 0.1478, 0.5214, 0.0638], ["Zn", 0.8088, 0.848, 0.3747], ["Si", 0.4353, 0.9221, 0.1531], ["O", 0.9367, 0.577, 0.578], ["O", 0.1213, 0.4825, 0.9373], ["O", 0.7017, 0.6312, 0.0838], ["O", 0.1347, 0.4306, 0.1602], ["O", 0.9249, 0.9206, 0.8185], ["Si", 0.4474, 0.3709, 0.4412], ["O", 0.4717, 0.0399, 0.4868], ["Zn", 0.8011, 0.7179, 0.1739], ["O", 0.1679, 0.7642, 0.3709], ["Zn", 0.217, 0.8876, 0.2882], ["Si", 0.5061, 0.0716, 0.9459], ["Zn", 0.7415, 0.5091, 0.0023]]}, "run_times": ["r²SCAN and HSE06 on the channel's crystal in our DFT code (8 atoms): 279 s on 16 vCPUs (AMD EPYC).", "melt, quench and vibrations of the glass with PET-MAD, 6 runs (125 atoms): 3,108 to 3,259 s each on 4 vCPUs (AMD EPYC).", "r²SCAN relaxation of the glass in our DFT code, 6 runs (125 atoms): 172 to 608 s each on 16 vCPUs (AMD EPYC, Intel Xeon).", "levels of the glass in our DFT code, once with HSE06 and twice with dielectric-dependent PBE0, 6 runs (125 atoms): 510 to 662 s each on 16 vCPUs (AMD EPYC, Intel Xeon).", "melt and quench of the insulator on the channel with PET-MAD, 10 runs (270 atoms): 657 to 1,672 s each on 16 vCPUs (AMD EPYC, Intel Xeon).", "r²SCAN relaxation of the stack in our DFT code, 10 runs (270 atoms): 278 to 545 s each on 16 vCPUs (AMD EPYC, Intel Xeon)."]}